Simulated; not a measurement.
{"formula": "HfTiFe2Co2Al2", "space_group": "P-4m2", "property": "magnetic ground state among collinear orders", "method": {"name": "r²SCAN", "program": "dft", "known_error": "On insulators without a U in our tests, it told rightly whether a magnet has a net moment or is an antiferromagnet in 124 of 135, missed measured ordered moments by 0.4 μB on average, and gave an order to 9 of 22 that really have none. Its competing phases and elements may have used any of our builds. Put on one zero, their energies agreed within 0.13 meV per atom in nine of ten, but about one magnetic run in fifty ended in another state."}, "notes": ["The values leave out spin–orbit coupling.", "r²SCAN puts the magnetic metals Cr, Fe and Co too low in energy beside many of their compounds, so one that has been made can seem unstable, most of all where that element is among its competing phases.", "In an intermetallic compound, boride, carbide or silicide of a transition metal, the gap in r²SCAN can be too wide as well as too narrow."], "values": {"magnetic_order": "none", "kind_of_order_is_decided_in_this_method": true, "net_moment_μB_per_formula_unit": 0.0}, "structure": {"cell": {"a": 4.146, "c": 5.877}, "sites": [["Hf", "1a", 0, 0, 0], ["Ti", "1c", 0.5, 0.5, 0.5], ["Fe", "2g", 0, 0.5, 0.2602], ["Co", "2g", 0, 0.5, 0.7412], ["Al", "1b", 0.5, 0.5, 0], ["Al", "1d", 0, 0, 0.5]], "relaxed_in": "r²SCAN", "starting_structure": "a calculated one from the Open Quantum Materials Database"}, "ground_state": {"method": "r²SCAN", "program": "dft", "energy_above_hull_meV_per_atom": 56}, "notes_on_the_results": {"notes": ["No lower state came from starting with parallel or opposed spins."]}}